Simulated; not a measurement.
{"formula": "CaGa2O4", "space_group": "Pna2_1", "property": "surface energy and band edges", "of": {"face": "(0 0 1)", "terminations": ["Ca, with 2 O at 0.17 Å beneath it as cut", "Ga2O2, with O at 0.25 Å beneath it as cut"]}, "method": {"name": "r²SCAN on a slab", "program": "dft"}, "notes": ["Those differ slightly, which adds to the error of any difference between the runs, and can by itself fail a check.", "The slab's two sides differ, so its energy and stress are their means, and any pair of numbers is in the order of the terminations.", "The slab is bare and stoichiometric. A learned potential (PET-OMat) chose its cut.", "The remaining notes are on the crystal's structure and ground state.", "The gap in r²SCAN is typically 20 to 30% too narrow, by our tests."], "caution": "Some of these results are doubtful; see the notes after them.", "values": {"mean_surface_energy_J_per_m2": null, "ionisation_energy_eV": null, "electron_affinity_eV": null}, "structure": {"cell": {"a": 10.329, "b": 7.727, "c": 9.133}, "sites": [["Ca", "4a", 0.1144, 0.0027, 0], ["Ca", "4a", 0.1796, 0.4933, 0.0482], ["Ga", "4a", 0.094, 0.6853, 0.6717], ["Ga", "4a", 0.1166, 0.2838, 0.6729], ["Ga", "4a", 0.129, 0.6917, 0.3448], ["Ga", "4a", 0.1517, 0.2399, 0.3458], ["O", "4a", 0.0314, 0.4764, 0.6081], ["O", "4a", 0.0423, 0.2404, 0.8529], ["O", "4a", 0.047, 0.1729, 0.1944], ["O", "4a", 0.0921, 0.1338, 0.5157], ["O", "4a", 0.1798, 0.6578, 0.8443], ["O", "4a", 0.1974, 0.4706, 0.3193], ["O", "4a", 0.2058, 0.7455, 0.5223], ["O", "4a", 0.2037, 0.7946, 0.1789]], "relaxed_in": "r²SCAN", "starting_structure": "a measured one from the Crystallography Open Database", "slab": {"atoms": 168, "thickness_A": 27.4, "surface_cell": {"a": 7.73, "b": 10.33, "gamma": 90.0}}}, "ground_state": {"method": "r²SCAN", "program": "dft", "energy_above_hull_meV_per_atom": 0, "magnetic_order": "none"}, "notes_on_the_results": {"notes": ["As cut, the slab has an electric field inside, from a polar cut or from charge that passes between its sides, and it wasn't relaxed. Another termination of this face needn't have one. Such a field tilts a slab's levels, and makes its energy depend on its thickness. So its figures are unreliable, and none is given as a value.", "The cut breaks 7.5 Ca–O (2.26 to 2.56 Å) and 5.0 Ga–O (1.85 to 1.86 Å) bonds per nm², besides 5.0 Ca–O (3.00 to 3.10 Å) contacts, for the two new faces together."], "on_the_method": {"known_error": "None applies, since it gives no value."}}, "run_times": {"this_property": ["The learned potential PET-OMat, first guess at the structure, which DFT may not use (56 atoms): 13 s on 4 vCPUs (Intel Xeon).", "The learned potential PET-OMat, screening and relaxations of candidate slabs, 5 runs: from 1.8 min (at most 128 atoms, 1 face) to 8.8 min (at most 128 atoms, 6 faces) on 16 vCPUs, summing to 27 min.", "r²SCAN relaxation in a fixed cell, 10 runs (cell with vacuum): from 24 s (56 atoms, 6 k-points, 5 steps) to 3.4 min (168 atoms, 4 k-points, 9 steps) on 16 vCPUs (AMD EPYC), summing to 18 min.", "r²SCAN single point, 20 runs: from 18 s (56 atoms, 24 k-points) to 13 min (168 atoms, 42 k-points, cell with vacuum) on 16 vCPUs (AMD EPYC), summing to 45 min.", "r²SCAN single point, 2 runs (56 atoms): 40 s (4 k-points, cell with vacuum) and 41 s (18 k-points) on 4 vCPUs (AMD EPYC).", "r²SCAN single point with band energies, 5 runs (cell with vacuum): from 3.3 min (112 atoms, 9 k-points, bands at 17 k-points) to 6.3 min (168 atoms, 6 k-points, bands at 12 k-points) on 16 vCPUs (AMD EPYC), summing to 24 min.", "r²SCAN single point with band energies, 2 runs (56 atoms, bands at 1 k-point): 31 s (8 k-points) and 41 s (12 k-points) on 4 vCPUs (AMD EPYC).", "HSE06 single point (56 atoms, 8 k-points): 54 s on 32 vCPUs (Intel Xeon).", "HSE06 single point, 2 runs (56 atoms, 4 k-points, cell with vacuum): 19 to 20 min each on 16 vCPUs (AMD EPYC).", "HSE06 single point (112 atoms, 2 k-points, cell with vacuum): 1.9 h on 32 vCPUs (AMD EPYC).", "Together these used 103 vCPU-hours.", "These runs were for 7 cuts of its faces together."]}}